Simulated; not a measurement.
{"formula": "Ce2PI2", "space_group": "P-3m1", "property": "band gap", "method": {"name": "HSE06, without phonons or spin–orbit coupling", "program": "dft", "known_error": "In our tests HSE06 left no gap in two magnets that are measured to have one of about 1 eV or more."}, "notes": ["The calculation keeps the crystal's symmetry, so it could miss a gap that needs orbitals or charges to order, or atoms to pair.", "The remaining notes are on the crystal's structure and ground state.", "r²SCAN leaves the 4f electron of trivalent Ce at the Fermi level, which can make an insulator a metal. A partly filled 4f shell has several states in r²SCAN, and a calculation can end in one that is up to 0.1 eV per atom above the lowest.", "Without a U, r²SCAN+rVV10 can turn an insulating oxide or halide with moments into a metal.", "r²SCAN+rVV10 can give a metal moments that are too large, or that the real one lacks, and can choose the wrong order."], "caution": "Some of these results are doubtful; see the notes after them.", "structure": {"cell": {"a": 4.267, "c": 10.824}, "sites": [["Ce", "2d", "1/3", "2/3", 0.1464], ["P", "1a", 0, 0, 0], ["I", "2d", "1/3", "2/3", 0.6587]], "relaxed_in": "r²SCAN+rVV10", "starting_structure": "a calculated one, made by putting other elements into a structure from the Materials Project or the Crystallography Open Database and relaxing it with the learned potential PET-OMat"}, "values": {"band_gap_eV": 0.0}, "ground_state": {"method": "r²SCAN+rVV10", "program": "dft", "energy_above_hull_meV_per_atom": 0, "band_gap_eV": 0.0, "band_gap_with_spin_orbit_eV": 0.0, "magnetic_order": "ferromagnetic", "kind_of_order_is_decided_in_this_method": false}, "notes_on_the_results": {"notes": ["Neither spin has a gap at the Fermi level in HSE06.", "HSE06's state is the lower of two that were found with the d or f orbitals filled differently, by 387 meV per atom.", "The remaining notes are on the crystal's structure and ground state.", "The magnetic order is undecided, since the lowest states are too close to rank with confidence.", "The magnetic order is in doubt, since the runs that ranked the orders may have filled the orbitals differently.", "An earlier run with moments ended about 36 meV per atom below the ground state that is given, in a state of the electrons that the final runs didn't find again. So the crystal's energy is probably too high by about that, and the differences between its magnetic orders are in doubt."]}, "run_times": {"this_property": ["HSE06 single point with band energies, 2 runs (5 atoms, 144 k-points, bands at 4 k-points, spin-polarised): 93 s to 7.1 min each on 16 vCPUs.", "PBEsol+U single point, 4 runs (5 atoms, 36 k-points, spin-polarised): 11 s to 8.6 min each on 4 vCPUs (Intel Xeon), summing to 9.3 min.", "PBEsol+U search for the lowest filling of the orbitals (5 atoms, 36 k-points, spin-polarised, light settings): 11 s on 4 vCPUs (Intel Xeon).", "PBEsol+U single point, with its SCF unconverged (5 atoms, 36 k-points, spin-polarised): 5.2 min on 4 vCPUs (Intel Xeon).", "Together these used 3.3 vCPU-hours."]}}